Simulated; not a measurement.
{"formula": "Ca3MnO4", "space_group": "Cmmm", "property": "effective masses", "method": {"name": "r²SCAN+U without spin–orbit coupling or phonons, as the bare bands' conductivity masses, averaged over each edge's carriers at 300 K", "program": "The DFT code and BoltzTraP2 26.3.1", "known_error": "We have no test on magnets, whose masses depend strongly on the functional and the U."}, "notes": ["A carrier's mass is the harmonic mean over directions.", "The distance to the next band is the least at one k-point, among the states within 0.1 eV of the edge.", "The moments are held in their order, which a real crystal may have lost at 300 K. Another order, even of nearly the same energy, can halve or double a heavy mass.", "These masses can depend strongly on the U, and with the same U two codes differed by a quarter in one of our tests. Real carriers in such a crystal may hop as small polarons, which are left out.", "The remaining notes are on the crystal's structure and ground state.", "In our tests on oxides of divalent Mn or Ni, the gap in r²SCAN with a U was mostly too narrow, by up to 1.8 eV.", "r²SCAN+U can choose the wrong magnetic order, or give one to a crystal that really has none."], "values": {"electron_mass_mₑ": 0.84, "electron_masses_by_direction_mₑ": {"along b": 0.63, "along a": 0.98, "along c": 1.0}, "electron_density_of_states_mass_mₑ": 0.98, "effective_density_of_conduction_states_at_300_K_per_cm3": 2.4e+19, "distance_to_the_next_conduction_band_of_its_spin_eV": 0.05, "hole_mass_mₑ": 2.4, "hole_masses_by_direction_mₑ": {"along b": 1.6, "along c": 2.8, "along a": 3.3}, "hole_density_of_states_mass_mₑ": 11, "effective_density_of_valence_states_at_300_K_per_cm3": 9.4e+20, "distance_to_the_next_valence_band_of_its_spin_eV": 0.0}, "structure": {"cell": {"a": 6.644, "b": 9.408, "c": 3.335}, "sites": [["Ca", "2a", 0, 0, 0], ["Ca", "4f", 0.25, 0.25, 0.5], ["Mn", "2b", 0.5, 0, 0], ["O", "4h", 0.2573, 0, 0.5], ["O", "4i", 0, 0.2533, 0]], "relaxed_in": "r²SCAN+U (U = 1.7 eV on Mn)", "starting_structure": "a calculated one from the Alexandria database"}, "ground_state": {"method": "r²SCAN+U", "program": "dft", "energy_above_hull_meV_per_atom": 23, "magnetic_order": "antiferromagnetic"}, "notes_on_the_results": {"notes": ["The magnetic cell is twice as large as the crystal's primitive cell. That folds the bands, so the next band can be the same one, brought from another wavevector."]}, "run_times": {"this_property": ["r²SCAN+U single point with band energies, 6 runs (16 atoms, 192 k-points, spin-polarised): from 15 s (bands at 1 k-point) to 49 s (bands at 320 k-points) on 16 vCPUs, summing to 3.6 min.", "BoltzTraP2, band interpolation and Boltzmann transport (16 atoms, 8 bands, 558 irreducible k-points): 8 s on 4 vCPUs (Intel Xeon).", "Together these used 58 vCPU-minutes."]}}